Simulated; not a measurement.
{"formula": "LiBr", "space_group": "Fm-3m", "property": "the elastic constants, and the bulk, shear and Young's moduli", "method": {"name": "small strains, starting from the crystal as relaxed in optB86b-vdW", "program": "VASP 6.6.1", "run_in": "optB86b-vdW", "as_run": ["VASP strained the relaxed crystal, in optB86b-vdW."], "in_general": "The cell is strained slightly along each independent direction, its atoms are relaxed, and the elastic constants are read from the stresses, in the ground state's own method and magnetic order. The moduli are Hill's means for a dense polycrystal at 0 K. They say how a perfect crystal gives at first, and nothing of when it yields or breaks. Our DFT code, VASP or ABINIT gives the forces and stresses, and our own scripts fit the constants to them. Outside our DFT code they also relax the atoms, and they correct VASP's stress for its cutoff."}, "notes": ["VASP strained the relaxed crystal, in optB86b-vdW."], "values": {"bulk_modulus_in_GPa": 28, "shear_modulus_in_GPa": 19, "Young's_modulus_in_GPa": 47}, "structure": {"cell": {"a": 5.453}, "sites": [["Li", "4a", 0, 0, 0], ["Br", "4b", 0.5, 0.5, 0.5]], "relaxed_in": "optB86b-vdW", "starting_structure": "a measured one from the Crystallography Open Database"}, "notes_on_the_results": {"notes": ["Elastic constants in GPa (atoms relaxed under strains of about 1%): C₁₁ = 51.3, C₁₂ = 16.7, C₄₄ = 20.5.", "A polycrystal, by Hill's mean: bulk modulus 28.2 GPa, shear modulus 19.2 GPa, Young's modulus 46.9 GPa, Poisson's ratio 0.22."]}, "run_times": {"this_calculation": ["The learned potential PET-OMat, finite-difference Hessian to precondition DFT's relaxation, 2 runs (2 atoms): 1 s each on 4 vCPUs (AMD EPYC).", "VASP, optB86b-vdW relaxation in a fixed cell for the elastic constants, 2 runs (2 atoms, 432 k-points, 1 step): 10 to 13 s each on 16 vCPUs (AMD EPYC).", "Together these used 6.3 vCPU-minutes."]}}